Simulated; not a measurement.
{"formula": "La2PdZn4Ge3", "space_group": "P-4m2", "property": "optical response and colour of a metal", "method": {"name": "r²SCAN", "program": "dft", "known_error": "In our tests on 21 metals, its reflectance near 633 nm missed the measured one by 4 percentage points in the median, but by 19 to 28 in copper, TiN and AuAl₂, and in an earlier test by 38 in VN."}, "notes": ["The spectrum is that of independent particles, without local fields or spin–orbit coupling. The free electrons' damping isn't calculated, but taken as 0.1 eV. The transitions between bands are smeared by 0.1 eV, and their lifetimes, which would smooth peaks and dips, are left out.", "A reflectance is a flat surface's at normal incidence, and the colour is that of its mirror reflection in daylight. They and ε are means over polarisations. The film is free-standing and has that mean ε, and the sunlight is AM1.5G. The sphere is far smaller than the wavelength, and a value for a range is a mean over photon energy.", "r²SCAN misplaces the f levels of La, so the transitions from or to them are unreliable.", "The lowest plasmon is taken as the first energy at which ε₁ rises through zero with an ε₂ under 2, or under 5 if that zero is sharp. The strongest peak of energy loss can lie far higher. Over 8 eV ε₁ often grazes zero, so the plasmon can be many eV wide, and another zero could have counted. Its energy hasn't been tested against measurement."], "structure": {"cell": {"a": 4.291, "c": 10.534}, "sites": [["La", "2g", 0, 0.5, 0.2476], ["Pd", "1a", 0, 0, 0], ["Zn", "1c", 0.5, 0.5, 0.5], ["Zn", "1d", 0, 0, 0.5], ["Zn", "2g", 0, 0.5, 0.8728], ["Ge", "1b", 0.5, 0.5, 0], ["Ge", "2g", 0, 0.5, 0.6375]], "relaxed_in": "r²SCAN", "starting_structure": "a calculated one from the Alexandria database"}, "values": {"unscreened_plasma_energy_of_free_electrons_eV": 3.5, "least_unscreened_plasma_energy_over_polarisations_eV": 2.28, "polarisation_of_plasmon_and_onset": "across c", "lowest_plasmon_eV": 13.45, "interband_onset_eV": null, "reflectance_percent": {"450 nm": 53, "550 nm": 55, "633 nm": 55, "650 nm": 54}, "permittivity_at_633_nm": {"ε1": 5.4, "ε2": 25}, "interband_ε2": {"0.5 eV": 32, "0.75 eV": 24, "1 eV": 31, "1.25 eV": 22, "1.5 eV": 24, "2 eV": 25, "3 eV": 17, "5 eV": 8.2}, "colour_CIELAB": {"L*": 79, "a*": -1, "b*": 2, "C*": 2}, "sunlight_absorbed_by_an_opaque_piece_percent": 45, "daylight_through_a_10_nm_film_percent": 19, "width_of_hyperbolic_range_eV": 0.0, "absorption_of_a_small_sphere_in_water_um2_per_um3": {"400 to 700 nm": 12, "700 to 1350 nm": 4.7}, "mean_interband_ε2_from_800_to_2500_nm": 26}, "ground_state": {"method": "r²SCAN", "program": "dft", "energy_above_hull_meV_per_atom": 51, "magnetic_order": "none"}, "notes_on_the_results": {"notes": ["The free electrons' plasma energy is 3.50 eV (4.0 across c and 2.3 along c). The plasmon is given for light polarised across c, where the crystal conducts best. That polarisation's ε₁ first rises through zero at 0.86 eV, but with an ε₂ of 24 that is too damped to count as a plasmon. The lowest zero that is sharp, or has little loss, is the plasmon at 13.45 eV.", "Up to 8 eV, the mean ε₂ of the transitions between bands has a local peak of 26 at 1.7 eV. For light polarised across c, the ε₂ of the transitions between bands is already over 1 at 0.3 eV, the lowest energy that is looked at, so no onset is given. A clear window, in which it stays under 1 just above the plasmon, is looked for only where the plasmon lies under 5 eV.", "At 633 nm, by axis, ε is 9.4 + 24i across c and −2.6 + 28i along c. Depending on the polarisation, it reflects 52% across c and 61% along c, a contrast of 9 points.", "The absorption of a small sphere of it in water has no strong, clear peak between 0.5 and 5 eV, but rises to 65 μm² per μm³ by 5 eV. The sphere's plasmon needs ε₁ near −3.5 and a small ε₂.", "From 2.97 eV to 3.78 eV, ε₁ is negative for one polarisation and positive for another, and that is the widest of several such stretches. But to count as hyperbolic it has to be larger in size than ε₂ in both, and no such range is 0.05 eV wide. Within that stretch it comes nearest at 3.32 eV, where ε is −5.3 + 18i across c and 1.8 + 13i along c."]}, "run_times": {"this_property": ["r²SCAN single point with independent-particle optics (10 atoms, 294 k-points, 147-point k-mesh for the optics, 153 bands, k·p interpolation between the k-points): 98 s on 4 vCPUs (AMD EPYC)."]}}